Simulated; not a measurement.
{"formula": "Ba3CaSi2", "space_group": "Ibam", "property": "spin–orbit splittings at the band edges", "method": {"name": "r²SCAN with spin–orbit coupling", "program": "dft", "known_error": "In our tests on 11 semiconductors with no atom heavier than tellurium, r²SCAN's split-off energies were typically 5% under the measured ones (in Carrier and Wei, arXiv:cond-mat/0403409), while its gaps are usually too narrow, and its spin splittings have had only one test against measurement (Sakano et al., arXiv:1205.3005)."}, "notes": ["The bands, and so the gap, were made self-consistent with spin–orbit coupling, with no atom moved.", "The crystal has an inversion, which with time reversal keeps every level twofold, so no band's spins are split."], "caution": "The crystal's structure or ground state is in some doubt; see the notes after the results.", "structure": {"cell": {"a": 7.693, "b": 16.066, "c": 7.276}, "sites": [["Ba", "4a", 0, 0, 0.25], ["Ba", "8j", 0.204, 0.313, 0], ["Ca", "4b", 0.5, 0, 0.25], ["Si", "8j", 0.2225, 0.6131, 0]], "relaxed_in": "r²SCAN", "starting_structure": "a calculated one from the Alexandria database"}, "values": {"r²SCAN_gap_without_the_coupling_eV": 0.15, "r²SCAN_gap_with_the_coupling_eV": 0.15, "valence_top_at": "Γ", "conduction_bottom_at": "Γ", "valence_spin_splitting_meV": 0, "valence_spin_splitting_coefficient_α_eV_Å": 0, "conduction_spin_splitting_meV": 0, "conduction_spin_splitting_coefficient_α_eV_Å": 0}, "ground_state": {"method": "r²SCAN", "program": "dft", "energy_above_hull_meV_per_atom": 44, "magnetic_order": "none"}, "notes_on_the_results": {"notes": ["Without the coupling, neither edge is a threefold level that lies clear of the other bands, so no split-off energy is given.", "The remaining notes are on the crystal's structure and ground state.", "In r²SCAN, a gap as narrow as this crystal's is often half the real one, or less."]}, "run_times": {"this_property": ["r²SCAN+SOC single point with band energies (12 atoms, 32 k-points, with a search for the band edges over many further k-points): 21 s on 16 vCPUs (AMD EPYC)."]}}